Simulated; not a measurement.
{"film": "amorphous In–Ga–Zn oxide (In:Ga:Zn = 3:1:1)", "defect": "one added H", "series": "Added H atoms in amorphous In–Ga–Zn oxide (In:Ga:Zn = 3:1:1), from site to site", "method": "Plane-wave PAW DFT in our DFT code, at the one k-point (¼, ¼, ¼) and at the film's own fixed lattice. r²SCAN found the structures, with the middle of a smooth cutoff at 330 eV in the searches and then at 540 eV. HSE06, DD-PBE0 and HISS are single points at those structures, at 510 eV. DD-PBE0 has 1/ε∞ = 0.26 of exact exchange, by the film's calculated ε∞, and HISS is a double range-separated hybrid. An even number of electrons was relaxed without spin, and then tested for a lower magnetic state in r²SCAN, but in the hybrids only at saddles with a narrow gap. \"HSE06, relaxed\" is no single point, but has each structure converged again in HSE06. At each charge DFT relaxed starting structures about the site, and for a full shell that stayed there a learned potential proposed more. The lowest form at the site was taken, which needn't be the lowest in the cell. Where hops were searched, it then settled, step by step, into any lower minimum that it reaches with its electrons kept, either over less than 0.2 eV or, if that minimum is no hop away, by a way no higher than its lowest hop. Values are for the settled form unless they say otherwise. H was searched throughout one sphere, of radius 3.5 Å about an O, so its forms lie at different places. At +1 it's a hydroxyl. At −1 it was searched as H⁻ on metal, and separately as a hydroxyl beside two electrons that metals trap within 4.2 Å of the H, and a level takes the lower of those in each method unless it says otherwise. That second search mostly began by drawing two metals together as the O between them made way. It had no learned potential, hops or settling, so how fast its form arises is unknown, and charge 0 wasn't started from it. A formation energy has the Fermi level at the conduction edge, counts O from ½O₂ and H from ½H₂ at rest, and has Kumagai and Oba's correction for a charge's images. A level (q/q′) is the Fermi level at which those charges tie. Levels are counted from the same method's conduction edge in the perfect cell, with its atoms at rest, so a negative one is in the gap and a positive one in the band. That edge is at Γ, from a 2×2×2 mesh. Electrons that spread over more than a quarter of the atoms are the band's, and give no value. Atoms' shares and charges, lengths and harmonic wavenumbers are r²SCAN's. A free energy adds the ideal gas and three modes for each atom that comes or goes, and no other change in the film's vibrations or edges. To see whether the glass itself had relaxed, each full shell's form was undone, with any missing O put back in the best of up to 25 holes. A form one hop away wasn't, and may include such a gain. It's the end of one of the lowest few hops, and others may end lower. In, Ga and Zn count as bonded to O within 2.65, 2.35 and 2.5 Å, and to H within 2.45, 2.2 and 2.25. A bond to O is broken or made if it passes that by 0.15 Å on both sides. Coordinates are in Å from the O, the vacant site, the H or the middle of two H.", "film's_making": "The film is modelled by 8 cubic, periodic and stoichiometric cells of 168 atoms, with no surface and no hydrogen of their own. A learned potential cooled each from a melt, at 10 K/ps from 1,900 to 700 K, at no pressure. r²SCAN relaxed the cells to zero pressure, though a cube keeps a shear stress of about 1 GPa, and aged them: it put a vacancy (neutral, and +2) or a proton at each O, or a hydride beside each metal atom, relaxed, undid that and relaxed again, and kept any form that was over 0.04 eV lower with no O–O or metal–metal bond. A wider search can still find lower ones. A sputtered or ALD film isn't made so, and its structure may differ.", "known_errors": "At 34 sites r²SCAN's search was repeated with twice the effort and another seed. Of their 60 forms, 49 kept their energy within 0.05 eV. Seven came out lower, by up to 0.4 eV (about 30% of r²SCAN's gap), and four higher, by up to 0.75. Forms in five compositions were relaxed again in cells eight times as large, in r²SCAN at the lower cutoff and with no new search. Some bare vacancies then gave their electrons to the band, and fell by 0.4 to 1.5 eV (30% of r²SCAN's gap or more), so the small cell can hold forms that a film wouldn't. They were all three neutral ones whose filled level lay within 0.3 eV of the conduction edge, three of 13 from there to 0.7, and seven of nine at +1 within 0.6, but none of 13 deeper forms. With electrons kept at the defect, 39 levels moved by 0.05 eV (root mean square; 4% of that gap), and 81 formation energies by 0.06, but 20 others, in which more than five atoms move over 0.5 Å, by 0.18 (15%). At the same structures, 16 r²SCAN levels differed in VASP by 0.04 eV, and 40 formation energies by 0.07 (root mean squares; 3 and 5% of the gap). From each method's conduction edge, 29 levels lay on average 0.57 eV higher in r²SCAN than in the RPA with G₀W₀'s edge, and 0.40 higher in HSE06 (19 and 14% of G₀W₀'s gap). DD-PBE0's and HISS's differed from the RPA's by 2 and 5% of it (root mean squares), though their gaps are 17% wider. Those tests were made before the hydroxyl was searched at −1. With about twice the starts its energy stayed within 0.05 eV at 17 of 24 sites, fell at six, by up to 0.3 eV (about 25% of r²SCAN's gap), and rose at one, by 0.4. A site then also starts from the whole cell's other minima, which lowered about one in eight, by a median of 0.3 eV and up to 1.2. Others may be missed by as much. In cells eight times as large, 20 forms with two electrons trapped beside one H were relaxed again too. Five of the nine whose filled level lay over r²SCAN's conduction edge or within 0.3 eV of it gave them to the band, but none of 11 deeper ones. With their electrons kept, their levels moved by 0.05 eV (root mean square; 3% of r²SCAN's gap). With the hydroxyl, 13 r²SCAN levels differed in VASP by 0.02 eV (2% of the gap), and 11 lay on average 0.57 eV over the RPA's, HSE06's 0.36 over, DD-PBE0's 0.04 under and HISS's 0.06 over (19, 12, 1 and 2% of G₀W₀'s gap). The correction for images puts its whole charge at the H, which by a model of two point charges lowers its level by about 0.02 eV.", "lab_check": "We found no measured thermodynamic level or formation energy of this defect in an amorphous film, so those and their trends with composition are unchecked. r²SCAN and HSE06 make H a shallow donor in crystalline ZnO, In₂O₃ and β-Ga₂O₃, as H or muonium is observed to be, while DD-PBE0 and HISS put its (+1/−1) level 0.3 eV under β-Ga₂O₃'s conduction edge. In dense amorphous InGaZnO₄ each method makes the lowest H⁺ stabler than the lowest H⁻ up to the conduction edge, in all eight cells, and in HSE06 no neutral atom was stable at any of 58 sites, as measured carriers and muons imply. A hydroxyl beside two trapped electrons, which was searched after that check, is stabler than the cell's lowest H⁺ at the edge in one of them in DD-PBE0 and HISS, and in none in r²SCAN or HSE06. With no bar set, H⁻'s filled level there (at the 50 or so sites where it stood out from the valence band) was on average 27% shallower in HSE06 than a measured state that grows with H but may be OH's, and 3 to 6% deeper in HISS and DD-PBE0. Five of hydrogen's harmonic wavenumbers in crystalline ZnO and In₂O₃ were 5.3% from measured ones in r²SCAN (root mean square, with the stretches' anharmonicity taken out), which just misses our bar of 5%. HSE06's gap of amorphous InGaZnO₄ is 21% under measured ones, and DD-PBE0's and HISS's are 8 to 9% over.", "cell": {"atoms": "In42 Ga14 Zn14 O98", "side_Å": 12.91, "film's_density_g/cm³": 6.27}, "site": "cell 2, site 106, an O that was chosen at random, apart from its cell's others", "cell's_gap_eV": {"r²SCAN": 1.07, "HSE06": 2.12, "DD-PBE0": 2.9, "HISS": 3.01, "HSE06, relaxed": 2.19}, "calculated_static_permittivity_in_the_correction": 13.9, "charges": [{"charge": "+1", "starting_structures": "56, of which 9 went to another place or bonding", "hydrogen_is": "a hydroxyl", "hydrogen": [{"nearest_O_Å": 0.975, "next_O_Å": 2.18, "between_those_O_Å": 2.78, "nearest_O's_metals": "In at 2.13 Å (6 O), In at 2.18 Å (6 O), In at 2.25 Å (6 O)", "Bader_charge_e": 0.59}], "from_the_chosen_site_Å": 1.33, "film's_change": {"furthest_move": "O by 0.37 Å"}, "atoms_within_3.5_Å_xyz": "H 0.00 0.00 0.00; O 0.69 -0.30 -0.62; O -2.09 -0.16 -0.58; O 0.02 -1.30 1.86; In -0.79 -1.30 -1.88; O 0.18 2.43 -0.02; In 1.91 -1.34 0.78; In 0.98 1.63 -1.75; O -0.92 0.69 -2.61; O 2.23 0.80 1.65; In -1.70 2.40 0.91; Ga 1.33 2.36 1.45; Zn -0.79 -2.88 0.96; O -2.38 0.78 1.93; In -0.89 0.14 3.22; Ga -3.23 -1.11 0.53", "H's_wavenumbers_cm⁻¹": [3583, 916, 885], "formation_energy_eV": {"r²SCAN": -0.92, "HSE06": -0.8, "DD-PBE0": -0.48, "HISS": -0.5, "HSE06, relaxed": -0.76}, "of_which_the_images'_correction_in_r²SCAN_eV": 0.1, "to_add_for_a_free_energy_eV": {"for its H, against 0.05 bar of H₂": {"100 °C": 0.45, "250 °C": 0.57}}}, {"charge": "0", "searched_without": "any start from the hydroxyl beside trapped electrons, which with one electron may be a form too, and the lowest", "starting_structures": "2, of which 1 trapped their charge elsewhere in the film and 1 gave electrons to the conduction band", "no_form": "r²SCAN found none here, and the hybrids weren't tried."}, {"charge": "−1", "searched_as": "H⁻ on metal", "starting_structures": "45, of which 18 gave electrons to the conduction band and 2 went to another place or bonding", "hydrogen_is": "H on metal", "hydrogen": [{"nearest_O_Å": 2.723, "its_metals": "In at 1.96 Å (5 O), In at 2.03 Å (5 O)", "Bader_charge_e": -0.49}], "from_the_chosen_site_Å": 3.37, "film's_change": {"furthest_move": "O by 2.12 Å", "move_over_0.5_Å": "3 O, 1 In and 1 Zn", "bonds_broken": "5 In–O and 1 Zn–O", "bonds_made": "1 In–O and 1 Zn–O"}, "atoms_within_3.5_Å_xyz": "H 0.00 0.00 0.00; In -1.29 -1.47 -0.01; In 0.43 1.85 0.70; O -1.09 2.42 -0.62; O 2.54 -0.38 0.98; In 2.46 0.15 -1.33; O 0.34 -2.76 0.41; O 0.41 0.94 2.65; O -2.79 -0.20 -0.55; In -0.73 1.44 -2.41; O 0.91 0.14 -2.76; O 1.90 2.16 -0.80; O -1.03 -1.41 2.44; In 1.17 -1.09 2.59; O -0.75 -2.20 -2.07; O -2.49 1.35 1.79; O 2.42 -2.03 -1.17; Ga 0.83 -3.01 -1.48", "H's_wavenumbers_cm⁻¹": [1271, 779, 684], "highest_filled_Kohn–Sham_level_with_over_8%_on_H,_where_near_or_over_the_valence_edge_eV": {"HSE06": -1.96, "DD-PBE0": -2.73, "HISS": -2.78, "HSE06, relaxed": -1.98}, "formation_energy_eV": {"r²SCAN": 1.56, "HSE06": 1.43, "DD-PBE0": 1.1, "HISS": 1.13, "HSE06, relaxed": 1.38}, "of_which_the_images'_correction_in_r²SCAN_eV": 0.11, "to_add_for_a_free_energy_eV": {"for its H, against 0.05 bar of H₂": {"100 °C": 0.28}}}, {"charge": "−1", "searched_as": "a hydroxyl beside two trapped electrons", "starting_structures": "93, of which 4 went to another place or bonding, 78 gave electrons to the conduction band and 3 trapped their charge elsewhere in the film", "hydrogen_is": "a hydroxyl", "hydrogen": [{"nearest_O_Å": 0.981, "next_O_Å": 1.73, "between_those_O_Å": 2.68, "nearest_O's_metals": "In at 2.23 Å (6 O), In at 2.31 Å (6 O), In at 2.32 Å (7 O)", "Bader_charge_e": 0.59}], "trapped_electrons": {"of_the_highest_filled_level": "In with 4 O has 25% (and gains 0.80 e), In with 5 O has 10% (and gains 0.30 e)", "closest_of_those_metals": "In–In at 3.04 Å, against 3.50 in the perfect film"}, "from_the_chosen_site_Å": 3.36, "film's_change": {"furthest_move": "O by 2.35 Å", "move_over_0.5_Å": "7 O, 2 In and 1 Ga", "bonds_broken": "4 In–O and 4 Zn–O", "bonds_made": "6 In–O, 2 Ga–O and 2 Zn–O"}, "atoms_within_3.5_Å_xyz": "H 0.00 0.00 0.00; O 0.58 0.69 -0.40; O -1.11 -0.75 1.10; In 0.86 -1.97 1.37; In 0.25 2.41 0.98; In -2.09 -1.64 -0.67; O -0.60 -1.48 -2.25; In 0.60 0.38 -2.69; Zn -2.42 0.77 1.12; O -2.70 0.52 -0.78; In 2.87 0.57 -0.11; O 2.37 -0.49 1.75; O 2.26 -0.77 -2.00; In 1.39 -2.65 -1.55; O -0.69 3.31 -0.58; O 2.19 2.65 0.09; O -1.58 2.20 2.14", "H's_wavenumbers_cm⁻¹": [3359, 925, 888], "trapped_electrons'_Kohn–Sham_level_eV": {"r²SCAN": -0.4, "HSE06": -0.96, "DD-PBE0": -1.68, "HISS": -1.48, "HSE06, relaxed": -1.07}, "formation_energy_eV": {"r²SCAN": 2.15, "HSE06": 2.1, "DD-PBE0": 1.79, "HISS": 2.09, "HSE06, relaxed": 2.03}, "of_which_the_images'_correction_in_r²SCAN_eV": 0.06, "relaxed_at_+1,_in_r²SCAN_at_the_lower_cutoff": {"over_the_form_given_at_+1_eV": 0.83, "film's_furthest_atom_from_its_first_place_Å": 1.01}}], "level_(+1/−1)_from_the_conduction_edge_eV": {"r²SCAN": 1.24, "HSE06": 1.12, "DD-PBE0": 0.79, "HISS": 0.82, "HSE06, relaxed": 1.07}, "that_level_with_each_form_at_−1_eV": {"searched as H⁻ on metal": {"r²SCAN": 1.24, "HSE06": 1.12, "DD-PBE0": 0.79, "HISS": 0.82, "HSE06, relaxed": 1.07}, "searched as a hydroxyl beside two trapped electrons": {"r²SCAN": 1.53, "HSE06": 1.45, "DD-PBE0": 1.13, "HISS": 1.29, "HSE06, relaxed": 1.4}}, "stable_charge_at_the_conduction_edge,_before_any_hop": {"r²SCAN": "+1", "HSE06": "+1", "DD-PBE0": "+1", "HISS": "+1", "HSE06, relaxed": "+1"}, "those_methods_agree_on_it": true, "notes": ["In the first form at −1, the film doesn't go back once the defect is undone, but in r²SCAN stays 0.77 eV over where it began.", "In the second form at −1, the film doesn't go back once the defect is undone, but in r²SCAN stays 2.14 eV over where it began."], "note_on_the_runs": "A run of rough relaxations has up to four, with the time of all and the steps of the longest.", "run_times": ["rough r²SCAN relaxations of a search, in our DFT code, 32 runs (168 to 169 atoms): 50 to 538 s each on 8 vCPUs (AMD EPYC, Intel Xeon).", "relaxations with a learned potential, and not DFT, 2 runs (169 atoms): 8 s each on one shared H100.", "r²SCAN relaxation and single point, in our DFT code, 5 runs (168 to 169 atoms): 177 to 306 s each on 8 vCPUs (AMD EPYC, Intel Xeon).", "single points in HSE06, DD-PBE0, HISS, with the search for lower states, in our DFT code, 3 runs (168 to 169 atoms): 54 to 87 s each on one H200.", "HSE06 relaxation and single point, in our DFT code, 3 runs (168 to 169 atoms): 28 to 33 s each on one H200.", "r²SCAN force constants by finite differences, in our DFT code, 3 runs (169 atoms): 276 to 478 s each on 8 vCPUs (AMD EPYC).", "the molecule H₂ in each method, in our DFT code (2 atoms): 46 s on one H200.", "rough r²SCAN relaxations of a search, in our DFT code, 27 runs (168 to 169 atoms): 108 to 2,610 s each on 4 vCPUs (AMD EPYC, Intel Xeon).", "single points in HSE06, DD-PBE0, HISS, with the search for lower states, in our DFT code (169 atoms): 43 s on one H100.", "HSE06 relaxation and single point, in our DFT code (169 atoms): 29 s on one H100.", "r²SCAN relaxation and single point, in our DFT code (168 atoms): 20 s on one H200.", "single points in r²SCAN, HSE06, DD-PBE0, HISS, with the search for lower states, in our DFT code (168 atoms): 138 s on one H200.", "single points in HSE06, with the search for lower states, in our DFT code (168 atoms): 41 s on one H200."]}